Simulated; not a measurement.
{"formula": "ScPd6In", "space_group": "P4/mmm", "property": "relaxed structure and formation energy", "method": {"name": "r²SCAN", "program": "dft", "known_error": "On alloys and other crystals with few anions or none in our tests, it missed measured formation enthalpies by 0.05 eV per atom and volumes by 1.5% on average. Its competing phases and elements may have used any of our builds. Put on one zero, their energies agreed within 0.13 meV per atom in nine of ten, but about one magnetic run in fifty ended in another state."}, "notes": ["A learned potential took the relaxation's first steps, and DFT finished it. No distortion of lower symmetry was looked for, except any that an order of spins or orbitals brings, so the crystal may be unstable against one.", "The hull is built from a list of measured and predicted phases of these elements, in the same method. Most of those were relaxed by a learned potential and then loosely by DFT, which in a few left the potential's cell as it was.", "In our tests the cohesive energies of 22 transition metals missed by 0.4 eV per atom on average, and a compound carries its elements' errors in proportion.", "The states at the Fermi level are averaged over about 0.1 eV.", "A label such as Pd1 counts that element's sites, in the structure's order.", "The formation energy is relative to hcp Sc (ferromagnetic in r²SCAN, unlike the real metal; the moments lower that metal by about 40 meV per Sc atom), fcc Pd (ferromagnetic in r²SCAN, unlike the real metal; the moments lower that metal by about 10 meV per Pd atom) and tetragonal In.", "Our list of phases has no other structure of this formula, so none was compared."], "values": {"formation_energy_eV_per_atom": -0.678, "energy_above_hull_meV_per_atom": 7, "cohesive_energy_eV_per_atom": 4.56, "band_gap_eV": 0.0, "states_at_fermi_level_per_eV_per_atom": 0.68, "unenhanced_sommerfeld_coefficient_mJ_per_K2_per_mol_of_atoms": 1.61, "density_g_per_cm3": 10.46, "volume_Å3_per_atom": 15.84, "magnetic_order": "none", "dimensions_of_bonding": 3, "is_polar": false, "nearest_neighbours_Å": {"Pd–In": 2.81, "Pd–Pd": 2.81, "Sc–Pd": 2.81}, "neighbours": {"Sc": "12 Pd at 2.81 Å [cuboctahedron]", "Pd1": "8 Pd at 2.81 Å and 4 Sc at 2.81 Å [cuboctahedron]", "Pd2": "4 In at 2.81 Å and 8 Pd at 2.84 Å [cuboctahedron]", "Pd3": "2 Sc at 2.81 Å, 8 Pd (6 at 2.81 and 2 at 2.84 Å) and 2 In at 2.84 Å [cuboctahedron]", "In": "12 Pd (4 at 2.81 and 8 at 2.84 Å) [cuboctahedron]"}, "shortest_distances_of_other_pairs_Å": {"Sc–Sc": 3.98, "In–In": 3.98}, "lowest_mixture_of_other_formulas": [{"formula": "Pd3In", "space_group": "I4/mmm", "share_of_atoms": 0.5, "formation_energy_eV_per_atom": -0.503, "structure_is_from": "the Materials Project"}, {"formula": "ScPd3", "space_group": "Pm-3m", "share_of_atoms": 0.5, "formation_energy_eV_per_atom": -0.867, "structure_is_from": "the Materials Project"}], "energy_above_that_mixture_meV_per_atom": 7}, "structure": {"cell": {"a": 3.975, "c": 8.021}, "sites": [["Sc", "1a", 0, 0, 0], ["Pd", "1c", 0.5, 0.5, 0], ["Pd", "1d", 0.5, 0.5, 0.5], ["Pd", "4i", 0, 0.5, 0.2474], ["In", "1b", 0, 0, 0.5]], "relaxed_in": "r²SCAN", "before_relaxation": {"source": "a calculated one from the Alexandria database", "space_group": "P4/mmm", "cell": {"a": 4.013, "c": 8.092}, "sites": [["Sc", "1a", 0, 0, 0], ["Pd", "1c", 0.5, 0.5, 0], ["Pd", "1d", 0.5, 0.5, 0.5], ["Pd", "4i", 0, 0.5, 0.247], ["In", "1b", 0, 0, 0.5]]}}, "notes_on_the_results": {"notes": ["The relaxed crystal is itself among the listed phases, one from Alexandria.", "No lower state came from starting with parallel spins."]}, "run_times": {"relaxation_and_ground_state": ["The learned potential PET-MAD, first guess at the structure, which DFT may not use (8 atoms): 10 s on 4 vCPUs (Intel Xeon).", "r²SCAN single point, 5 runs (8 atoms): from 7 s (294 k-points, light settings) to 14 s (648 k-points) on 4 vCPUs (AMD EPYC), summing to 53 s.", "r²SCAN relaxation (8 atoms, 294 k-points, 5 steps): 15 s on 4 vCPUs (AMD EPYC).", "r²SCAN single point with band energies (8 atoms, 384 k-points, bands at 164 k-points): 23 s on 4 vCPUs (AMD EPYC).", "Together these used 6.7 vCPU-minutes."]}}